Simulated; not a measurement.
{"formula": "Zr5Co4Pt", "space_group": "P4/mmm", "property": "relaxed structure and formation energy", "method": {"name": "r²SCAN", "program": "dft", "known_error": "On magnetic metals in our tests, it missed measured formation enthalpies by 0.08 eV per atom and volumes by 2% on average. Its competing phases and elements may have used any of our builds. Put on one zero, their energies agreed within 0.13 meV per atom in nine of ten, but about one magnetic run in fifty ended in another state."}, "notes": ["The values with spin–orbit coupling rest on a further run, with no atom moved and the spins started along c. All the others leave it out.", "The hull is built from a list of measured and predicted phases of these elements, in the same method. Most of those were relaxed by a learned potential and then loosely by DFT, which in a few left the potential's cell as it was.", "In our tests the cohesive energies of 22 transition metals missed by 0.4 eV per atom on average, and a compound carries its elements' errors in proportion.", "The states at the Fermi level are averaged over about 0.1 eV.", "A label such as Zr1 counts that element's sites, in the structure's order.", "The formation energy is relative to ω-Zr (lower in r²SCAN than its usual form), ferromagnetic fcc Co (lower in r²SCAN than its usual form) and fcc Pt.", "Our list of phases has no other structure of this formula, so none was compared.", "r²SCAN puts the magnetic metals Cr, Fe and Co too low in energy beside many of their compounds, so one that has been made can seem unstable, most of all where that element is among its competing phases. In our tests, the formation energies of CoSb, Co₂P, Zr₂Co, HfCo₂, FeGe, FeSi and Cr₃Si lay about 0.1 to 0.2 eV per atom above measured ones, but those of Pt's alloys with Cr or Fe (CrPt₃, FePt, FePt₃ and Fe₃Pt) lay about as far below.", "r²SCAN can give a metal moments that are too large, or that the real one lacks, and can choose the wrong order."], "caution": "Some of these results are doubtful; see the notes after them.", "structure": {"cell": {"a": 3.239, "c": 16.203}, "sites": [["Zr", "1a", 0, 0, 0], ["Zr", "2g", 0, 0, 0.1963], ["Zr", "2g", 0, 0, 0.3931], ["Co", "2h", 0.5, 0.5, 0.0981], ["Co", "2h", 0.5, 0.5, 0.295], ["Pt", "1d", 0.5, 0.5, 0.5]], "relaxed_in": "r²SCAN", "before_relaxation": {"source": "a guess, made by putting other elements into a known structure and scaling its cell", "space_group": "P4/mmm", "cell": {"a": 3.227, "c": 16.09}, "sites": [["Zr", "1a", 0, 0, 0], ["Zr", "2g", 0, 0, 0.2001], ["Zr", "2g", 0, 0, 0.3993], ["Co", "2h", 0.5, 0.5, 0.0996], ["Co", "2h", 0.5, 0.5, 0.299], ["Pt", "1d", 0.5, 0.5, 0.5]]}}, "values": {"formation_energy_eV_per_atom": -0.45, "energy_above_hull_meV_per_atom": 45, "cohesive_energy_eV_per_atom": 5.75, "band_gap_eV": 0.0, "states_at_fermi_level_per_eV_per_atom": 0.75, "unenhanced_sommerfeld_coefficient_mJ_per_K2_per_mol_of_atoms": 1.78, "density_g_per_cm3": 8.66, "volume_Å3_per_atom": 17.0, "magnetic_order": "antiferromagnetic", "kind_of_order_is_decided_in_this_method": false, "net_moment_μB_per_formula_unit": 0.0, "formation_energy_with_spin_orbit_eV_per_atom": -0.448, "band_gap_with_spin_orbit_eV": 0.0, "states_at_fermi_level_with_spin_orbit_per_eV_per_atom": 0.73, "dimensions_of_bonding": 3, "is_polar": false, "nearest_neighbours_Å": {"Zr–Co": 2.79, "Zr–Pt": 2.87}, "neighbours": {"Zr1": "8 Co at 2.79 Å and 6 Zr (2 at 3.18 and 4 at 3.24 Å)", "Zr2": "8 Co at 2.79 Å and 6 Zr (1 at 3.18, 1 at 3.19 and 4 at 3.24 Å)", "Zr3": "4 Co at 2.79 Å, 4 Pt at 2.87 Å and 6 Zr (1 at 3.19, 4 at 3.24 and 1 at 3.47 Å)", "Co1": "8 Zr at 2.79 Å and 6 Co (1 at 3.18, 1 at 3.19 and 4 at 3.24 Å)", "Co2": "8 Zr at 2.79 Å, 5 Co (1 at 3.19 and 4 at 3.24 Å) and 1 Pt at 3.32 Å", "Pt": "8 Zr at 2.87 Å, 4 Pt at 3.24 Å and 2 Co at 3.32 Å"}, "lowest_mixture_of_other_formulas": [{"formula": "ZrCo", "space_group": "Pm-3m", "share_of_atoms": 0.8, "formation_energy_eV_per_atom": -0.318, "structure_is_from": "the Materials Project"}, {"formula": "ZrPt", "space_group": "Cmcm", "share_of_atoms": 0.2, "formation_energy_eV_per_atom": -1.207, "structure_is_from": "the Materials Project"}], "energy_above_that_mixture_meV_per_atom": 45}, "notes_on_the_results": {"notes": ["DFT reaches this structure both by itself and after a learned potential has taken the relaxation's first steps. No distortion of lower symmetry was looked for, except any that an order of spins or orbitals brings, so the crystal may be unstable against one.", "The magnetic order is undecided, since the lowest states are too close to rank with confidence."]}, "run_times": {"relaxation_and_ground_state": ["The learned potential PET-OMat, first guess at the structure, which DFT may not use (10 atoms): 11 s on 4 vCPUs (AMD EPYC).", "r²SCAN single point, 12 runs (10 atoms): from 11 s (50 k-points, spin-polarised) to 70 s (484 k-points, spin-polarised) on 4 vCPUs (AMD EPYC), summing to 6.2 min.", "r²SCAN single point, 23 runs (spin-polarised): from 13 s (20 atoms, 144 k-points, light settings) to 68 s (40 atoms, 108 k-points, light settings) on 16 vCPUs (AMD EPYC), summing to 8.5 min.", "r²SCAN relaxation, 4 runs (spin-polarised): from 24 s (10 atoms, 256 k-points, 5 steps) to 31 s (20 atoms, 128 k-points, 5 steps) on 16 vCPUs (AMD EPYC), summing to 1.9 min.", "r²SCAN relaxation (10 atoms, 98 k-points, spin-polarised, 4 steps): 27 s on 4 vCPUs (AMD EPYC).", "r²SCAN single point with band energies (20 atoms, 242 k-points, bands at 113 k-points, spin-polarised): 64 s on 16 vCPUs (AMD EPYC).", "r²SCAN single point with density of states (20 atoms, 81 k-points, 648-point k-mesh for the density of states, spin-polarised): 33 s on 16 vCPUs (AMD EPYC).", "r²SCAN+SOC single point with density of states (20 atoms, 81 k-points, 648-point k-mesh for the density of states): 2.0 min on 16 vCPUs (AMD EPYC).", "Together these used 4.2 vCPU-hours."]}}